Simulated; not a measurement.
{"formula": "Lu2CCl2", "space_group": "R-3m", "property": "Bader charges", "method": {"name": "r²SCAN+rVV10, with Bader's analysis of the density", "program": "our DFT code", "known_error": "In our tests on over 100 crystals, our DFT code's and VASP's mean charges of an element differed by 0.01 e in the median, and by about 0.3 e at most, in perchlorates, where our DFT code's match a calculation with all the electrons."}, "notes": ["A Bader charge is not an oxidation state: in a salt it's usually smaller, and in an alloy it also counts how the atoms share the space.", "Our own script averages the atoms' charges, and gives any maximum of the density on a bond between two like atoms of a non-metal or metalloid to those atoms.", "The remaining notes are on the crystal's structure and ground state.", "The gap in r²SCAN+rVV10 is typically 20 to 30% too narrow, by our tests."], "structure": {"cell": {"a": 3.577, "c": 27.098}, "sites": [["Lu", "6c", 0, 0, 0.3809], ["C", "3a", 0, 0, 0], ["Cl", "6c", 0, 0, 0.2223]], "relaxed_in": "r²SCAN+rVV10", "starting_structure": "a calculated one from the Materials Project"}, "values": {"mean_charges_e": {"Lu": 1.89, "C": -2.27, "Cl": -0.75}, "mean_basin_volumes_Å3": {"Lu": 13.1, "C": 18.4, "Cl": 27.7}}, "ground_state": {"method": "r²SCAN+rVV10", "program": "our DFT code", "energy_above_hull_meV_per_atom": 0, "magnetic_order": "none"}, "run_times": {"this_property": ["Our DFT code, r²SCAN+rVV10 single point with Bader charges (5 atoms, 432 k-points): 11 s on 4 vCPUs (AMD EPYC)."]}}